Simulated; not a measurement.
{"film": "amorphous In–Ga–Zn oxide (In:Ga:Zn = 2:3:1)", "defect": "none", "method": "Plane-wave PAW DFT in VASP 6.6.1, with the potentials In_d, Ga_d_GW, Zn, O and H, at 450 eV, in a periodic amorphous cell of about 72 metal atoms, made self-consistent at the one k-point (¼, ¼, ¼). Each run begins with a rough one in PBEsol, which in a charged cell gives a BRMIX warning, as it starts from neutral atoms. Every run is a single point at a structure that r²SCAN relaxed in our DFT code, in a cell that a learned potential had quenched. The O K edge is the absorption of X-rays by one O's 1s electron, in the dipole approximation, as the mean of three polarisations. The cell is made self-consistent, without spin, with a whole 1s electron or half of one taken from that O and from the cell, in the meta-GGA r²SCAN or LAK. With that density held, the empty levels are found at four special k-points. A line's energy is its level, plus the cost in total energy of the whole hole in the same functional, plus one constant for each method, which puts crystalline ZnO's highest peak at 537.6 eV, the median of seven published spectra, which span 1.1 eV. Lines are Gaussians, 1 eV wide at half height, and there are no vibrations or excitations of a second electron. Everything is for 528 to 548 eV. The edge is where the cross-section first reaches 0.25 Mb, the mean energy is weighted by it, and a peak is a maximum that stands out by 3% of the highest. An initial-state shift is the depth of r²SCAN's 1s level with no hole, less the mean in the perfect cell. The O were drawn at random. In, Ga and Zn count as bonded to O within 2.65, 2.35 and 2.5 Å, and to H within 2.45, 2.2 and 2.25, and H to O within 1.3.", "film's_making": "The film is modelled by 8 cubic, periodic and stoichiometric cells of 174 atoms, with no surface and no hydrogen of their own. A learned potential cooled each from a melt, at 10 K/ps from 1,900 to 700 K, at no pressure. r²SCAN relaxed the cells to zero pressure, though a cube keeps a shear stress of about 1 GPa, and aged them: it put a vacancy (neutral, and +2) or a proton at each O, or a hydride beside each metal atom, relaxed, undid that and relaxed again, and kept any form that was over 0.04 eV lower with no O–O or metal–metal bond. A wider search can still find lower ones. A sputtered or ALD film isn't made so, and its structure may differ.", "known_errors": "At three sites in r²SCAN with a whole hole, a 3×3×3 mesh in place of the four k-points changed the cross-section by 1% on average, and moved the edge and peaks by at most 0.1 eV, though a faint peak can come or go. No larger cell was tried, and no second code has repeated a spectrum.", "lab_check": "Six measured peaks of crystalline β-Ga₂O₃, In₂O₃ and Mg(OH)₂ were compared with our nearest ones. On the scale that we had fixed beforehand, from the highest peaks of ZnO and MgO, r²SCAN's with a whole hole were 1.0 eV off on average, or 30% of the peaks' spacing, which misses our bar of 15%. That matched different peaks of MgO, so after seeing the spectra we set the scale here on ZnO alone. On it the miss is 0.5 eV (15%) with a whole hole in either functional, which is no fresh test. Half a hole does as well on the oxides, but gives no separate first peak in the hydroxide. The heights weren't checked, and we found no measured spectrum of a film like these or of a defect.", "series": "O K edges: perfect cells of amorphous In–Ga–Zn oxide (In:Ga:Zn = 2:3:1)", "cell": {"name": "cell 6", "atoms": "In24 Ga36 Zn12 O102", "side_Å": 13.13, "film's_density_g/cm³": 5.81}, "atoms": [{"O": "atom 103", "neighbours_(and_how_many_O_each_metal_has)": "Ga at 1.86 Å (4 O), In at 2.05 Å (5 O), Ga at 2.23 Å (5 O)", "initial-state_shift_in_r²SCAN_eV": 0.27, "cross-section_in_Mb_at_every_0.5_eV_from_528_eV": {"r²SCAN, whole hole": "0.00 0.00 0.00 0.00 0.00 0.02 0.08 0.18 0.37 0.64 0.86 1.00 1.07 0.97 0.79 0.76 0.83 0.85 0.77 0.66 0.58 0.55 0.53 0.51 0.47 0.44 0.41 0.39 0.41 0.40 0.35 0.30 0.28 0.32 0.36 0.35 0.32 0.32 0.34 0.36 0.36"}, "peaks_in_eV_(and_Mb)": {"r²SCAN, whole hole": "533.9 (1.07), 536.3 (0.85), 545.1 (0.37)", "r²SCAN, half a hole": "534.2 (1.03), 536.1 (1.03), 544.7 (0.41)", "LAK, whole hole": "533.9 (1.04), 536.2 (0.80), 542.4 (0.41), 545.0 (0.37)"}, "edge_eV": {"r²SCAN, whole hole": 531.72, "r²SCAN, half a hole": 531.66, "LAK, whole hole": 531.69}, "mean_energy_eV": {"r²SCAN, whole hole": 538.2, "r²SCAN, half a hole": 538.4, "LAK, whole hole": 538.16}}, {"O": "atom 75", "neighbours_(and_how_many_O_each_metal_has)": "Ga at 1.83 Å (4 O), In at 2.07 Å (6 O), In at 2.19 Å (5 O)", "initial-state_shift_in_r²SCAN_eV": 0.02, "cross-section_in_Mb_at_every_0.5_eV_from_528_eV": {"r²SCAN, whole hole": "0.00 0.00 0.00 0.00 0.00 0.00 0.03 0.14 0.40 0.67 0.92 1.05 0.96 0.94 0.95 0.76 0.55 0.44 0.42 0.49 0.60 0.72 0.70 0.55 0.45 0.46 0.52 0.54 0.51 0.41 0.33 0.35 0.44 0.50 0.45 0.38 0.35 0.35 0.39 0.43 0.44"}, "peaks_in_eV_(and_Mb)": {"r²SCAN, whole hole": "533.5 (1.05), 534.8 (0.97), 538.7 (0.73), 541.5 (0.54), 544.5 (0.50)", "r²SCAN, half a hole": "534.1 (1.13), 538.4 (0.82), 541.2 (0.69), 544.2 (0.58)", "LAK, whole hole": "534.6 (1.01), 538.6 (0.68), 541.4 (0.52), 544.3 (0.49)"}, "edge_eV": {"r²SCAN, whole hole": 531.74, "r²SCAN, half a hole": 531.68, "LAK, whole hole": 531.63}, "mean_energy_eV": {"r²SCAN, whole hole": 538.63, "r²SCAN, half a hole": 538.86, "LAK, whole hole": 538.58}}, {"O": "atom 161", "neighbours_(and_how_many_O_each_metal_has)": "Ga at 1.82 Å (4 O), Ga at 1.91 Å (5 O), In at 2.17 Å (6 O)", "initial-state_shift_in_r²SCAN_eV": -0.58, "cross-section_in_Mb_at_every_0.5_eV_from_528_eV": {"r²SCAN, whole hole": "0.00 0.00 0.00 0.00 0.00 0.00 0.02 0.06 0.13 0.23 0.47 0.85 1.03 0.85 0.69 0.65 0.56 0.54 0.66 0.79 0.93 1.00 1.05 1.04 0.93 0.77 0.60 0.50 0.48 0.44 0.40 0.39 0.39 0.37 0.32 0.28 0.28 0.28 0.29 0.33 0.35"}, "peaks_in_eV_(and_Mb)": {"r²SCAN, whole hole": "533.9 (1.03), 539.2 (1.06)", "r²SCAN, half a hole": "533.9 (0.85), 540.0 (1.24)", "LAK, whole hole": "534.0 (0.99), 539.2 (0.99)"}, "edge_eV": {"r²SCAN, whole hole": 532.56, "r²SCAN, half a hole": 532.6, "LAK, whole hole": 532.57}, "mean_energy_eV": {"r²SCAN, whole hole": 538.92, "r²SCAN, half a hole": 539.35, "LAK, whole hole": 538.95}}, {"O": "atom 104", "neighbours_(and_how_many_O_each_metal_has)": "Ga at 1.80 Å (4 O), In at 2.14 Å (6 O), In at 2.14 Å (6 O)", "initial-state_shift_in_r²SCAN_eV": -0.3, "cross-section_in_Mb_at_every_0.5_eV_from_528_eV": {"r²SCAN, whole hole": "0.00 0.00 0.00 0.00 0.00 0.01 0.04 0.09 0.19 0.33 0.54 0.85 1.11 1.13 0.93 0.80 0.76 0.78 0.85 0.84 0.81 0.77 0.70 0.64 0.58 0.55 0.49 0.42 0.40 0.36 0.31 0.29 0.30 0.29 0.24 0.22 0.24 0.26 0.27 0.30 0.34"}, "peaks_in_eV_(and_Mb)": {"r²SCAN, whole hole": "534.3 (1.16), 537.1 (0.86)", "r²SCAN, half a hole": "534.4 (1.03), 537.6 (1.01)", "LAK, whole hole": "534.3 (1.17), 537.1 (0.84)"}, "edge_eV": {"r²SCAN, whole hole": 532.24, "r²SCAN, half a hole": 532.34, "LAK, whole hole": 532.26}, "mean_energy_eV": {"r²SCAN, whole hole": 538.25, "r²SCAN, half a hole": 538.63, "LAK, whole hole": 538.24}}, {"O": "atom 145", "neighbours_(and_how_many_O_each_metal_has)": "Ga at 1.88 Å (5 O), Ga at 1.88 Å (4 O), In at 2.15 Å (6 O), Zn at 2.33 Å (5 O)", "initial-state_shift_in_r²SCAN_eV": 0.61, "cross-section_in_Mb_at_every_0.5_eV_from_528_eV": {"r²SCAN, whole hole": "0.00 0.00 0.00 0.00 0.00 0.00 0.00 0.01 0.03 0.11 0.27 0.46 0.68 1.16 1.82 1.73 1.04 0.71 0.72 0.78 0.78 0.74 0.67 0.60 0.55 0.49 0.50 0.49 0.41 0.36 0.33 0.29 0.27 0.26 0.28 0.33 0.34 0.32 0.32 0.34 0.36"}, "peaks_in_eV_(and_Mb)": {"r²SCAN, whole hole": "535.2 (1.91), 537.7 (0.79)", "r²SCAN, half a hole": "535.4 (1.75), 537.5 (1.08)", "LAK, whole hole": "535.1 (1.86), 537.7 (0.76)"}, "edge_eV": {"r²SCAN, whole hole": 532.95, "r²SCAN, half a hole": 533.06, "LAK, whole hole": 532.94}, "mean_energy_eV": {"r²SCAN, whole hole": 538.55, "r²SCAN, half a hole": 538.94, "LAK, whole hole": 538.53}}, {"O": "atom 92", "neighbours_(and_how_many_O_each_metal_has)": "Ga at 1.86 Å (4 O), Ga at 1.87 Å (4 O), In at 2.20 Å (6 O)", "initial-state_shift_in_r²SCAN_eV": 0.46, "cross-section_in_Mb_at_every_0.5_eV_from_528_eV": {"r²SCAN, whole hole": "0.00 0.00 0.00 0.00 0.00 0.00 0.00 0.02 0.06 0.20 0.53 0.86 0.98 1.07 1.19 1.25 1.14 0.97 0.86 0.79 0.69 0.61 0.62 0.62 0.60 0.57 0.48 0.39 0.33 0.30 0.29 0.26 0.24 0.25 0.24 0.23 0.26 0.29 0.29 0.31 0.34"}, "peaks_in_eV_(and_Mb)": {"r²SCAN, whole hole": "535.4 (1.25)", "r²SCAN, half a hole": "536.0 (1.44)", "LAK, whole hole": "535.3 (1.21)"}, "edge_eV": {"r²SCAN, whole hole": 532.6, "r²SCAN, half a hole": 532.58, "LAK, whole hole": 532.52}, "mean_energy_eV": {"r²SCAN, whole hole": 538.21, "r²SCAN, half a hole": 538.66, "LAK, whole hole": 538.15}}, {"O": "atom 97", "neighbours_(and_how_many_O_each_metal_has)": "Ga at 1.92 Å (4 O), Ga at 1.97 Å (5 O), Ga at 1.98 Å (4 O), In at 2.43 Å (6 O)", "initial-state_shift_in_r²SCAN_eV": 0.55, "cross-section_in_Mb_at_every_0.5_eV_from_528_eV": {"r²SCAN, whole hole": "0.00 0.00 0.00 0.00 0.00 0.00 0.00 0.01 0.04 0.11 0.25 0.55 0.92 1.21 1.45 1.27 0.96 0.77 0.73 0.81 0.84 0.90 0.95 0.81 0.64 0.55 0.45 0.38 0.33 0.30 0.29 0.30 0.30 0.31 0.33 0.33 0.31 0.32 0.34 0.36 0.38"}, "peaks_in_eV_(and_Mb)": {"r²SCAN, whole hole": "535.0 (1.45), 538.9 (0.95)", "r²SCAN, half a hole": "535.4 (1.37), 538.7 (1.25)", "LAK, whole hole": "535.0 (1.43), 538.9 (0.90)"}, "edge_eV": {"r²SCAN, whole hole": 532.99, "r²SCAN, half a hole": 532.94, "LAK, whole hole": 533.0}, "mean_energy_eV": {"r²SCAN, whole hole": 538.63, "r²SCAN, half a hole": 538.99, "LAK, whole hole": 538.62}}, {"O": "atom 172", "neighbours_(and_how_many_O_each_metal_has)": "Zn at 1.96 Å (4 O), Ga at 2.03 Å (5 O), In at 2.11 Å (6 O), In at 2.33 Å (6 O)", "initial-state_shift_in_r²SCAN_eV": 0.28, "cross-section_in_Mb_at_every_0.5_eV_from_528_eV": {"r²SCAN, whole hole": "0.00 0.00 0.00 0.00 0.00 0.01 0.04 0.11 0.25 0.52 0.82 1.05 1.06 0.90 0.69 0.63 0.71 0.76 0.76 0.71 0.69 0.68 0.64 0.63 0.67 0.65 0.60 0.54 0.48 0.41 0.34 0.32 0.34 0.36 0.33 0.30 0.30 0.34 0.35 0.33 0.33"}, "peaks_in_eV_(and_Mb)": {"r²SCAN, whole hole": "533.7 (1.09), 536.7 (0.77), 540.1 (0.67), 544.5 (0.36)", "r²SCAN, half a hole": "534.2 (1.06), 536.6 (0.84), 540.1 (0.84), 546.4 (0.40)", "LAK, whole hole": "533.7 (1.02), 536.4 (0.75), 544.5 (0.36)"}, "edge_eV": {"r²SCAN, whole hole": 532.0, "r²SCAN, half a hole": 531.83, "LAK, whole hole": 531.93}, "mean_energy_eV": {"r²SCAN, whole hole": 538.5, "r²SCAN, half a hole": 538.73, "LAK, whole hole": 538.49}}], "mean_spectrum_of_those_atoms": {"cross-section_in_Mb_at_every_0.5_eV_from_528_eV": {"r²SCAN, whole hole": "0.00 0.00 0.00 0.00 0.00 0.01 0.03 0.08 0.18 0.35 0.58 0.83 0.98 1.03 1.06 0.98 0.82 0.73 0.72 0.73 0.74 0.75 0.73 0.67 0.61 0.56 0.51 0.46 0.42 0.37 0.33 0.31 0.32 0.33 0.32 0.30 0.30 0.31 0.32 0.35 0.36", "r²SCAN, half a hole": "0.00 0.00 0.00 0.00 0.00 0.01 0.04 0.10 0.20 0.34 0.51 0.70 0.85 0.94 1.03 1.07 0.99 0.90 0.89 0.91 0.92 0.93 0.90 0.85 0.82 0.77 0.70 0.63 0.55 0.47 0.42 0.40 0.40 0.39 0.37 0.35 0.35 0.36 0.37 0.39 0.40", "LAK, whole hole": "0.00 0.00 0.00 0.00 0.00 0.01 0.03 0.09 0.20 0.36 0.58 0.81 0.95 1.03 1.06 0.95 0.79 0.71 0.69 0.69 0.70 0.71 0.70 0.64 0.59 0.54 0.48 0.44 0.41 0.37 0.33 0.31 0.32 0.32 0.31 0.30 0.30 0.31 0.32 0.34 0.35"}, "peaks_in_eV_(and_Mb)": {"r²SCAN, whole hole": "535.0 (1.06)", "r²SCAN, half a hole": "535.4 (1.07), 538.5 (0.93)", "LAK, whole hole": "534.9 (1.06)"}, "edge_eV": {"r²SCAN, whole hole": 532.22, "r²SCAN, half a hole": 532.19, "LAK, whole hole": 532.18}, "mean_energy_eV": {"r²SCAN, whole hole": 538.49, "r²SCAN, half a hole": 538.82, "LAK, whole hole": 538.47}}, "run_times": ["r²SCAN ground state, with core levels and field gradients, in VASP (174 atoms): 623 s on 16 vCPUs (Intel Xeon).", "r²SCAN single point with a core hole, and its absorption at that density, in VASP, 8 runs (174 atoms): 1,508 to 2,846 s each on 16 vCPUs (AMD EPYC, Intel Xeon).", "r²SCAN single point with half a core hole, and its absorption at that density, in VASP, 8 runs (174 atoms): 1,711 to 3,517 s each on 16 vCPUs (AMD EPYC, Intel Xeon).", "LAK single point with a core hole, and its absorption at that density, in VASP, 8 runs (174 atoms): 1,656 to 3,411 s each on 16 vCPUs (AMD EPYC, Intel Xeon).", "LAK ground state, with core levels and field gradients, in VASP (174 atoms): 1,149 s on 16 vCPUs (Intel Xeon)."]}